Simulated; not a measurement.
{"formula": "CH6N6O5", "space_group": "P-1", "property": "band gap under pressure", "method": {"name": "r²SCAN+rVV10, from cells of slightly less and more volume with the shape and atoms relaxed, at 0 K", "program": "dft", "known_error": "In our tests of r²SCAN on nine mostly stiff crystals without moments, the gap's dE/d ln V was on average 1.0 eV from the measured one and its dE/dP 7 meV per GPa, though a soft crystal's error per GPa can be many times that."}, "notes": ["Its molecules, chains or layers are only weakly bound to one another, so the modulus, and any slope per GPa, is rough.", "The remaining notes are on the crystal's structure and ground state.", "In a crystal of molecules, the gap in r²SCAN+rVV10 was typically 35 to 45% narrower than by G₀W₀ in our tests."], "caution": "Some of these results are doubtful; see the notes after them.", "structure": {"cell": {"a": 7.109, "b": 6.997, "c": 7.79, "alpha": 63.9, "beta": 64.99, "gamma": 66.63}, "sites": [["C", "2i", 0.1077, 0.239, 0.0578], ["H", "2i", 0.0181, 0.3016, 0.8225], ["H", "2i", 0.0838, 0.2441, 0.393], ["H", "2i", 0.293, 0.0212, 0.3733], ["H", "2i", 0.2731, 0.3345, 0.7649], ["H", "2i", 0.3368, 0.2663, 0.3172], ["H", "2i", 0.3665, 0.3459, 0.0065], ["O", "2i", 0.1556, 0.6086, 0.4235], ["O", "2i", 0.224, 0.8094, 0.983], ["O", "2i", 0.318, 0.9854, 0.6654], ["O", "2i", 0.4238, 0.7363, 0.3509], ["O", "2i", 0.47, 0.4834, 0.2377], ["N", "2i", 0.0423, 0.8514, 0.783], ["N", "2i", 0.1254, 0.3193, 0.8642], ["N", "2i", 0.1978, 0.8813, 0.8153], ["N", "2i", 0.2413, 0.1903, 0.3113], ["N", "2i", 0.2637, 0.2491, 0.1072], ["N", "2i", 0.3475, 0.6112, 0.3385]], "relaxed_in": "r²SCAN+rVV10", "starting_structure": "a measured one from the Crystallography Open Database"}, "values": {"gap_slope_with_pressure_meV_per_GPa": 11.3, "gap_slope_with_log_volume_eV": -0.31, "least_direct_gap_slope_with_log_volume_eV": -0.4, "hydrostatic_bulk_modulus_GPa": 27.5}, "ground_state": {"method": "r²SCAN+rVV10", "program": "dft", "energy_above_hull_meV_per_atom": 491, "band_gap_eV": 3.5, "magnetic_order": "none"}, "notes_on_the_results": {"notes": ["With 2% less and more volume (steps of 0.02 in ln V), and the shape and atoms relaxed, the pressure changes by +0.59 and −0.50 GPa, which is a bulk modulus of 27.5 GPa. Each 1% of volume changes a by 0.27%, b by 0.33% and c by 0.27%, and the angles too.", "The r²SCAN+rVV10 gap changes by +5 meV when squeezed and by −7 meV when stretched, so dE/d ln V is −0.31 eV and dE/dP is 11.3 meV per GPa.", "The least direct gap changes by +6 meV when squeezed and by −10 meV when stretched, so its dE/d ln V is −0.40 eV and its dE/dP is 14.7 meV per GPa.", "A slope of under 1 eV in the volume is within the method's error, so even its sign is unsure.", "The remaining notes are on the crystal's structure and ground state.", "Its volume ends 7% smaller than in the measured structure from which it began. The calculation leaves out thermal and zero-point expansion.", "Learned potentials relaxed some other structures of this formula and put them higher, and DFT didn't calculate them, so one may still be lower."]}, "run_times": {"this_property": ["r²SCAN+rVV10 relaxation in a fixed cell, 11 runs (36 atoms, 150 k-points): from 24 s (1 step) to 1.7 min (9 steps) on 16 vCPUs (Intel Xeon), summing to 12 min.", "r²SCAN+rVV10 single point with band energies, 3 runs (36 atoms, 36 k-points): from 9 s (bands at 73 k-points) to 14 s (bands at 41 k-points) on 16 vCPUs, summing to 36 s.", "Together these used 3.4 vCPU-hours."]}}